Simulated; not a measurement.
{"fragment": "CH3N(CH3)CH2CHN(CH2)CH2", "formula": "C6H13N2", "face": "NiSi₂(111)", "about": "Part of a network of reactions for the thermal atomic layer deposition of NiSi2 on itself. The slab was cut from the crystal at rev-vdW-DF2's lattice (a = 5.437 Å), and is 10.9 Å thick, with its lowest 50% of atoms held and Si outermost. In rev-vdW-DF2 it had the lowest surface energy of 18 endings of 9 low-index faces that aren't polar, each in its smallest cell, at chemical potentials midway between those of the film's equilibria with its two neighbouring solids. In rev-vdW-DF2's tests of this slab with Cl, CO and an adatom, a finer k-mesh than the energies' moved an energy of adsorption by up to 0.02 eV (2.5%), a wider cell (where the site was the same) by 0.009 eV (1.1%), and more held layers by 0.01 eV (1.2%), where the percentages are of those energies' mean size.", "method": "Plane-wave PAW DFT. rev-vdW-DF2 made the structures and vibrations, from starts that learned potentials proposed, and r²SCAN+rVV10, optB88-vdW and RPBE are single points on those structures. optB88-vdW is close kin to rev-vdW-DF2, so their agreement shows little, and RPBE has no dispersion, so it binds large fragments too weakly. A star marks what is adsorbed. Each fragment is alone in its cell on a clean face, where a film that grows is crowded and rough. Energies are electronic, with no zero-point energy unless they say so. The slab is Ni36Si72, with its lowest 54 atoms held, in a cell of 1.15 nm² by 30 Å, with a dipole correction. Its k-mesh is 2×2 shifted for structures and 3×3 shifted for energies, which are extrapolated from a Gaussian smearing of 0.2 eV. Each energy had a search for lower electronic states. rev-vdW-DF2's also tested for a magnet, and the other methods have spin only where it found one. Free molecules and solids were relaxed in rev-vdW-DF2 too, in cells and meshes of their own, and each method has one cutoff for them and the slab. Atoms count as bonded within 1.22 times the sum of their covalent radii plus 0.1 Å, and hollows of different stacking aren't told apart. Wavenumbers are with the slab held still, so by the reduced mass the stretch of a bond to one of its atoms is too low, by up to about half where that atom is much the lighter.", "search": "The learned potential PET-MAD relaxed 112 starts, which were made by docking it at random sites. It then tried 96 changes to the lowest. Another learned potential relaxed 144 more starts. DFT relaxed 4 of the proposed structures.", "known_errors": ["Against 9 binding energies of H, O and small molecules on Ru, Rh and Ir, derived from measurements, the mean absolute error was 0.33 eV (29% of the mean size) in rev-vdW-DF2, 0.49 (43%) in r²SCAN+rVV10, 0.33 (29%) in optB88-vdW and 0.29 (25%) in RPBE. In rev-vdW-DF2, all of them were too strong. RPBE's error is mostly that of NH₃ and two alkanes, which it binds too weakly or not at all. In rev-vdW-DF2, 7 differences between them of over 0.2 eV (0.61 on average) were 25% off, and 100% had the right sign. So rev-vdW-DF2 missed our pass mark (0.2 eV and 25%, with differences under 50% off and 85% right in sign). Trends between faces are barely tested. No measured case had a halogen, a precursor or a large ligand, or was on Mo or a compound.", "A random 75 early fragments were searched again, about three times as hard and from another seed. In rev-vdW-DF2 that found a state over 0.1 eV lower (3% of a mean formation energy) in 6 of them, by at most 0.8 eV. The larger ones among them had had about 50 to 65 starts on PET-MAD, where later ones have 112."], "first_starts_that_became_something_else_on_PET-MAD": {"cyclo[CH(CH2N(CH3)2)CH2N(CH2)]*": 2, "cyclo[CH2CHN(CH2)CH2N(CH3)2]*": 1, "CH2CHN(CH2)CH2* + N(CH3)2*": 1}, "formation_energy_eV": {"reaction": "6 CH4(g) + 2 NH3(g) → CH3N(CH3)CH2CHN(CH2)CH2* + 8.5 H2(g)", "rev-vdW-DF2": 5.2, "r²SCAN+rVV10": 5.85, "optB88-vdW": 5.06, "RPBE": 7.92, "range": "2.86 eV, 48% of their mean size (0.79 eV without RPBE)", "signs": "agree"}, "in_rev-vdW-DF2": {"bonded": "C to 1 Si (×3)", "bonds_to_the_slab_Å": {"C1–Si(s)": [2.01], "C5–Si(s)": [2.01], "C8–Si(s)": [2.03]}, "own_bonds_Å": {"C1–N4": 1.44, "N4–C5": 1.44, "N4–C8": 1.44, "C8–C10": 1.53, "C10–N13": 1.46, "N13–C14": 1.46, "N13–C18": 1.46}, "bader_charge_e": -1.33, "bader_charges_e": {"C1": -0.18, "N4": -1.0, "C5": -0.17, "C8": -0.14, "C10": 0.34, "N13": -0.96, "C14": 0.33, "C18": 0.33}, "work_function_eV": {"clean": 4.74, "with_it": 3.92}, "largest_move_of_a_slab_atom_Å": 0.3, "poses_and_their_eV_above_it_on_the_structures_mesh": [["C to 1 Si (×3)", 0.0], ["C to 1 Si (×3)", 0.04], ["C to 1 Si (×3)", 0.12], ["C to 1 Si (×3)", 0.19]], "structure_Å": "C1 0.00 0.00 1.90; H2 -0.01 -0.97 2.43; H3 -0.80 0.64 2.30; N4 1.27 0.64 2.10; C5 1.33 2.06 1.91; H6 0.46 2.53 2.40; H7 2.25 2.48 2.35; C8 2.45 -0.17 1.93; H9 2.16 -1.20 2.20; C10 3.62 0.28 2.81; H11 3.26 0.41 3.86; H12 3.99 1.26 2.46; N13 4.74 -0.64 2.74; C14 4.47 -1.94 3.34; H15 4.22 -1.85 4.42; H16 5.36 -2.58 3.24; H17 3.65 -2.45 2.82; C18 5.94 -0.04 3.32; H19 5.81 0.17 4.41; H20 6.79 -0.73 3.21; H21 6.18 0.90 2.80; Si(s) -0.54 -0.40 0.01; Si(s) 1.30 2.76 0.02; Si(s) 3.14 -0.42 0.04"}, "run_times": ["a search for a fragment's poses with the learned potential PET-MAD (129 atoms): 973 s on 16 vCPUs (AMD EPYC).", "relaxations with a learned potential, and not DFT (129 atoms): 31 s on one shared H100.", "rev-vdW-DF2 relaxation of a slab, 5 runs (108 to 129 atoms): 33 to 542 s each on 16 vCPUs (AMD EPYC, Intel Xeon).", "rev-vdW-DF2 single point on a slab, with a search for lower electronic states, 3 runs (108 to 129 atoms): 26 to 512 s each on 16 vCPUs (AMD EPYC, Intel Xeon).", "r²SCAN+rVV10 single point on a slab, with a search for lower electronic states, 2 runs (108 to 129 atoms): 154 to 164 s each on 16 vCPUs (AMD EPYC).", "optB88-vdW single point on a slab, with a search for lower electronic states, 2 runs (108 to 129 atoms): 47 to 61 s each on 16 vCPUs (AMD EPYC).", "RPBE single point on a slab, with a search for lower electronic states, 2 runs (108 to 129 atoms): 34 to 276 s each on 16 vCPUs (AMD EPYC, Intel Xeon).", "rev-vdW-DF2 force constants of an adsorbate by finite differences in the DFT code, 4 runs (129 atoms): 495 to 1,410 s each on 16 vCPUs (AMD EPYC, Intel Xeon)."]}